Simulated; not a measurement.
{"formula": "Zn3Ta2O8", "space_group": "C2/c", "property": "Raman spectrum", "method": {"name": "harmonic modes at Γ, from force constants, Born charges and Raman tensors by perturbation theory in r²SCAN, with Placzek's formula for a powder's areas at 532 nm and 300 K, off resonance", "program": "The DFT code, with our own scripts for the modes, their symmetries and their areas", "known_error": "In our tests on 40 insulators, half of 110 measured Raman lines were met within 1.4%, and nine in ten within 7%; the line of largest area was the one that is measured strongest in 8 of 10 crystals (whose spectra we took from memory), and no efficiency was set against a measured one."}, "notes": ["Strongest means of largest area. Widths aren't calculated, and a narrow line may stand taller.", "Only a few kinds of bond are examined in naming a mode's motion, so it may also stretch others.", "The values leave out spin–orbit coupling.", "The remaining notes are on the crystal's structure and ground state.", "In a wide-gap oxide of Ti, V, Nb, Ta, Mo or W, the gap in r²SCAN is typically 0 to 15% below the measured edge of absorption, by our tests."], "structure": {"cell": {"a": 8.866, "b": 8.41, "c": 9.504, "beta": 116.1}, "sites": [["Zn", "4e", 0, 0.2378, 0.25], ["Zn", "8f", 0.1579, 0.4778, 0.9954], ["Ta", "8f", 0.0813, 0.1424, 0.6272], ["O", "8f", 0.04, 0.1014, 0.1045], ["O", "8f", 0.0548, 0.3639, 0.5905], ["O", "8f", 0.15, 0.1345, 0.8552], ["O", "8f", 0.1968, 0.3767, 0.3547]], "relaxed_in": "r²SCAN", "starting_structure": "a calculated one from the Materials Project"}, "values": {"lines_allowed_by_symmetry": 39, "strongest_line_cm-1": 823, "strongest_line_percent_of_area": 26, "strongest_line_efficiency_1e-9_per_cm_per_sr": 150, "total_efficiency_1e-9_per_cm_per_sr": 590, "lines": [{"frequency_cm-1": 73, "symmetry": "Bg", "area_percent_of_strongest": 7, "kinetic_energy_and_motion": "Ta 46%, Zn 42%"}, {"frequency_cm-1": 80, "symmetry": "Ag", "area_percent_of_strongest": 15, "kinetic_energy_and_motion": "Zn 44%, Ta 43%"}, {"frequency_cm-1": 91, "symmetry": "Bg", "area_percent_of_strongest": 8, "kinetic_energy_and_motion": "Ta 48%, Zn 45%"}, {"frequency_cm-1": 98, "symmetry": "Bg", "area_percent_of_strongest": 4, "kinetic_energy_and_motion": "Zn 60%, Ta 28%"}, {"frequency_cm-1": 106, "symmetry": "Ag", "area_percent_of_strongest": 14, "kinetic_energy_and_motion": "Zn 46%, Ta 43%"}, {"frequency_cm-1": 118, "symmetry": "Ag", "area_percent_of_strongest": 2, "kinetic_energy_and_motion": "Zn 64%, Ta 20%, O 16%"}, {"frequency_cm-1": 120, "symmetry": "Bg", "area_percent_of_strongest": 6, "kinetic_energy_and_motion": "Zn 63%, O 19%, Ta 18%"}, {"frequency_cm-1": 130, "symmetry": "Ag", "area_percent_of_strongest": 12, "kinetic_energy_and_motion": "Zn 48%, Ta 44%"}, {"frequency_cm-1": 145, "symmetry": "Bg", "area_percent_of_strongest": "<1", "kinetic_energy_and_motion": "Zn 45%, Ta 37%, O 17%"}, {"frequency_cm-1": 165, "symmetry": "Bg", "area_percent_of_strongest": "<1", "kinetic_energy_and_motion": "O 42%, Ta 33%, Zn 26%"}, {"frequency_cm-1": 171, "symmetry": "Ag", "area_percent_of_strongest": 4, "kinetic_energy_and_motion": "O 51%, Ta 27%, Zn 23%"}, {"frequency_cm-1": 210, "symmetry": "Ag", "area_percent_of_strongest": 16, "kinetic_energy_and_motion": "O 44%, Ta 35%, Zn 22%"}, {"frequency_cm-1": 216, "symmetry": "Bg", "area_percent_of_strongest": 5, "kinetic_energy_and_motion": "O 50%, Zn 42%"}, {"frequency_cm-1": 235, "symmetry": "Bg", "area_percent_of_strongest": 2, "kinetic_energy_and_motion": "Zn 39%, O 36%, Ta 25%"}, {"frequency_cm-1": 238, "symmetry": "Ag", "area_percent_of_strongest": 18, "kinetic_energy_and_motion": "Ta 40%, O 32%, Zn 28%"}, {"frequency_cm-1": 243, "symmetry": "Ag", "area_percent_of_strongest": 12, "kinetic_energy_and_motion": "Zn 50%, O 42%"}, {"frequency_cm-1": 247, "symmetry": "Bg", "area_percent_of_strongest": 2, "kinetic_energy_and_motion": "Zn 49%, O 47%"}, {"frequency_cm-1": 277, "symmetry": "Ag", "area_percent_of_strongest": 4, "kinetic_energy_and_motion": "O 63%, Zn 28%"}, {"frequency_cm-1": 284, "symmetry": "Bg", "area_percent_of_strongest": "<1", "kinetic_energy_and_motion": "O 66%, Zn 22%"}, {"frequency_cm-1": 298, "symmetry": "Bg", "area_percent_of_strongest": "<1", "kinetic_energy_and_motion": "O 56%, Zn 31%"}, {"frequency_cm-1": 303, "symmetry": "Ag", "area_percent_of_strongest": 2, "kinetic_energy_and_motion": "O 66%, Zn 24%"}, {"frequency_cm-1": 339, "symmetry": "Bg", "area_percent_of_strongest": 18, "kinetic_energy_and_motion": "O 78%"}, {"frequency_cm-1": 356, "symmetry": "Ag", "area_percent_of_strongest": 31, "kinetic_energy_and_motion": "O 80%"}, {"frequency_cm-1": 421, "symmetry": "Ag", "area_percent_of_strongest": 8, "kinetic_energy_and_motion": "O 97%"}, {"frequency_cm-1": 424, "symmetry": "Bg", "area_percent_of_strongest": 6, "kinetic_energy_and_motion": "O 91%; stretches Zn–O"}, {"frequency_cm-1": 463, "symmetry": "Ag", "area_percent_of_strongest": 13, "kinetic_energy_and_motion": "O 92%; stretches Zn–O"}, {"frequency_cm-1": 468, "symmetry": "Bg", "area_percent_of_strongest": 1, "kinetic_energy_and_motion": "O 92%; stretches Ta–O and Zn–O"}, {"frequency_cm-1": 475, "symmetry": "Bg", "area_percent_of_strongest": 16, "kinetic_energy_and_motion": "O 93%; stretches Zn–O"}, {"frequency_cm-1": 496, "symmetry": "Ag", "area_percent_of_strongest": 7, "kinetic_energy_and_motion": "O 96%; stretches Ta–O"}, {"frequency_cm-1": 515, "symmetry": "Bg", "area_percent_of_strongest": "<1", "kinetic_energy_and_motion": "O 98%; stretches Ta–O"}, {"frequency_cm-1": 541, "symmetry": "Ag", "area_percent_of_strongest": 25, "kinetic_energy_and_motion": "O 99%; stretches Ta–O"}, {"frequency_cm-1": 623, "symmetry": "Bg", "area_percent_of_strongest": 3, "kinetic_energy_and_motion": "O 96%; stretches Ta–O and Zn–O"}, {"frequency_cm-1": 641, "symmetry": "Bg", "area_percent_of_strongest": 11, "kinetic_energy_and_motion": "O 96%; stretches Ta–O and Zn–O"}, {"frequency_cm-1": 655, "symmetry": "Ag", "area_percent_of_strongest": 5, "kinetic_energy_and_motion": "O 97%; stretches Ta–O and Zn–O"}, {"frequency_cm-1": 680, "symmetry": "Ag", "area_percent_of_strongest": 6, "kinetic_energy_and_motion": "O 97%; stretches Ta–O and Zn–O"}, {"frequency_cm-1": 708, "symmetry": "Ag", "area_percent_of_strongest": 3, "kinetic_energy_and_motion": "O 97%; stretches Ta–O and Zn–O"}, {"frequency_cm-1": 721, "symmetry": "Bg", "area_percent_of_strongest": "<1", "kinetic_energy_and_motion": "O 96%; stretches Ta–O and Zn–O"}, {"frequency_cm-1": 814, "symmetry": "Bg", "area_percent_of_strongest": 1, "kinetic_energy_and_motion": "O 98%; stretches Ta–O and Zn–O"}, {"frequency_cm-1": 823, "symmetry": "Ag", "area_percent_of_strongest": 100, "kinetic_energy_and_motion": "O 98%; stretches Ta–O and Zn–O"}], "optical_modes_by_where_symmetry_allows_them": {"Raman": "19Ag + 20Bg", "infrared": "18Au + 18Bu"}, "mean_electronic_permittivity": 4.15}, "ground_state": {"method": "r²SCAN", "program": "dft", "energy_above_hull_meV_per_atom": 0, "magnetic_order": "none"}, "notes_on_the_results": {"notes": ["In the vibration at 823 cm⁻¹, with the largest move of an atom taken as 0.1 Å, the first-order changes of length include +0.02 to +0.10 Å for Ta–O (1.89 to 2.13 Å long, and changing most at 1.89) and −0.07 to −0.03 Å for Zn–O (1.92 to 2.04 Å long, and changing most at 2.04).", "A separate calculation of its harmonic spectrum, by frozen waves, found no imaginary mode at its own wavevectors."]}, "run_times": {"this_property": ["r²SCAN DFPT Γ-point phonons, permittivity and Born charges with their ground state (26 atoms, 32 k-points, further k-points of its own for the field's response): 74 s on 16 vCPUs (AMD EPYC).", "r²SCAN DFPT Raman tensors and χ⁽²⁾ with their ground state (26 atoms, 18 k-points, further k-points of its own for the field's response): 2.3 min on 16 vCPUs (AMD EPYC).", "Together these used 57 vCPU-minutes."]}}